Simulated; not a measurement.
{"formula": "NiPt6Ga2", "space_group": "C2/m", "property": "altermagnetism and spin splitting", "method": {"name": "r²SCAN", "program": "dft", "known_error": "Its classing of a given order agreed with a second analysis for all 137 antiferromagnets in our tests, so it is as sure as the calculated order and structure."}, "notes": ["The values leave out spin–orbit coupling.", "The remaining notes are on the crystal's structure and ground state.", "r²SCAN can give a metal moments that are too large, or that the real one lacks, and can choose the wrong order."], "structure": {"cell": {"a": 8.532, "b": 4.015, "c": 8.064, "beta": 107.43}, "sites": [["Ni", "2a", 0, 0, 0], ["Pt", "4i", 0.0031, 0, 0.6818], ["Pt", "4i", 0.3331, 0, 0.4395], ["Pt", "4i", 0.348, 0, 0.0885], ["Ga", "4i", 0.3284, 0, 0.7663]], "relaxed_in": "r²SCAN", "starting_structure": "a calculated one from the Alexandria database"}, "values": {"is_altermagnet": false, "largest_spin_moment_within_a_sphere_μB": 1.04}, "ground_state": {"method": "r²SCAN", "program": "dft", "energy_above_hull_meV_per_atom": 66, "magnetic_order": "antiferromagnetic"}, "notes_on_the_results": {"notes": ["In the calculated order, spins are parallel out to 8.03 Å, and opposed in all of the Ni–Ni pairs at 8.06 Å and in all at 8.16 Å. The real crystal's pattern can be another.", "It isn't an altermagnet, since a translation takes one spin's atoms to the other's, which makes the two spins' bands the same at every k-point. None of the orders that were searched is one."]}}